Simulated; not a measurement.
{"formula": "C17H17ClN2O3", "space_group": "P-1", "property": "point defect", "of": {"defect": "N vacancy", "site": ["N", "2i", 0.4555, 0.755, 0.4183]}, "method": {"name": "r²SCAN+rVV10 supercell at one k-point, searched from several starting structures in PBEsol, corrected for its size, and set against HSE06's band edges", "program": "VASP 6.6.1, with our DFT code for the band edges and the permittivity, and pydefect 0.10.1 for the correction", "known_error": "Seven anion vacancies' levels were 0.6 eV from measured ones on average; formation energies were 0.5 eV off for Schottky and Frenkel pairs, nearly all in halides, and a like calculation of neutral oxygen vacancies was 0.8 eV off."}, "notes": ["Charges from +3 to −1 were calculated, in a supercell of 160 atoms whose images lie 10.7 Å apart. There, at one mean-value k-point, away from Γ, VASP relaxed 16 defect structures with PBEsol, and then, with r²SCAN+rVV10, the best at each charge that the defect held. A relaxation stops, often at its first step in the second functional, once it is predicted to gain under 4 meV more in the first or 8 meV in the second, and that gain is counted. One that runs out of steps may have up to 50 meV left. The size correction (after Kumagai and Oba) uses a static permittivity of 3.1 to 3.6 by axis. Of two sites it is on the one that is lowest at a charge of +1, by 2.24 eV in PBEsol. Its other charges were started only there, and on another site its levels may differ.", "The remaining notes are on the crystal's structure and ground state.", "In a crystal of molecules, the gap in r²SCAN+rVV10 was typically 35 to 45% narrower than by G₀W₀ in our tests."], "caution": "Some of these results are doubtful; see the notes after them.", "structure": {"cell": {"a": 8.297, "b": 9.509, "c": 11.107, "alpha": 112.41, "beta": 97.36, "gamma": 106.4}, "sites": [["C", "2i", 0.0124, 0.4633, 0.2704], ["C", "2i", 0.1009, 0.9589, 0.3169], ["C", "2i", 0.0781, 0.1029, 0.6707], ["C", "2i", 0.1038, 0.5289, 0.8399], ["C", "2i", 0.1259, 0.2681, 0.6715], ["C", "2i", 0.1493, 0.6498, 0.9719], ["C", "2i", 0.1649, 0.3999, 0.8151], ["C", "2i", 0.1788, 0.8751, 0.6742], ["C", "2i", 0.1951, 0.0293, 0.665], ["C", "2i", 0.2527, 0.6448, 0.0776], ["C", "2i", 0.3127, 0.2299, 0.1803], ["C", "2i", 0.3006, 0.1063, 0.235], ["C", "2i", 0.2668, 0.3942, 0.922], ["C", "2i", 0.2786, 0.2976, 0.611], ["C", "2i", 0.311, 0.5158, 0.0527], ["C", "2i", 0.307, 0.4174, 0.5648], ["C", "2i", 0.3934, 0.2189, 0.6141], ["H", "2i", 0.0132, 0.2681, 0.6091], ["H", "2i", 0.0404, 0.3517, 0.2312], ["H", "2i", 0.0449, 0.533, 0.6456], ["H", "2i", 0.045, 0.8035, 0.661], ["H", "2i", 0.1001, 0.7486, 0.9914], ["H", "2i", 0.1368, 0.5654, 0.3114], ["H", "2i", 0.2083, 0.1826, 0.0887], ["H", "2i", 0.2378, 0.8042, 0.604], ["H", "2i", 0.3079, 0.3419, 0.2556], ["H", "2i", 0.2855, 0.7403, 0.179], ["H", "2i", 0.3148, 0.9961, 0.1647], ["H", "2i", 0.3139, 0.2943, 0.9033], ["H", "2i", 0.3976, 0.155, 0.3307], ["H", "2i", 0.4372, 0.2593, 0.155], ["H", "2i", 0.3915, 0.5101, 0.1343], ["H", "2i", 0.3867, 0.8263, 0.4136], ["H", "2i", 0.4094, 0.666, 0.4484], ["O", "2i", 0.1271, 0.0579, 0.2573], ["O", "2i", 0.2137, 0.9141, 0.3545], ["O", "2i", 0.3586, 0.0965, 0.6526], ["N", "2i", 0.3212, 0.5173, 0.5265], ["N", "2i", 0.4555, 0.755, 0.4183], ["Cl", "2i", 0.3004, 0.9232, 0.8412]], "relaxed_in": "r²SCAN+rVV10", "starting_structure": "a measured one from the Crystallography Open Database"}, "values": {"host_band_gap_eV": 3.48, "stable_charges": [1, 0, -1], "transition_levels": [{"charges": "+1/0", "above_valence_band_eV": null, "below_conduction_band_eV": null}, {"charges": "0/-1", "above_valence_band_eV": null, "below_conduction_band_eV": null}], "formation_energy_with_fermi_level_at_valence_band_top_eV": {"+1": 0.16, "0": null, "-1": 4.48}, "formation_energy_with_fermi_level_in_mid_gap_eV": 1.9, "growth_for_these_energies": {"chemical_potentials_from_elements_at_0_K_eV": {"N": -0.56}, "in_equilibrium_with": ["the phases into which the crystal would decompose, in its place", "elemental C", "solid CH₄ from the Materials Project", "solid H₂O from the Materials Project", "solid NH₃·H₂O"]}, "unpaired_electrons": {"+1": 0, "0": 1, "-1": 0}}, "ground_state": {"method": "r²SCAN+rVV10", "program": "our DFT code", "energy_above_hull_meV_per_atom": 246, "magnetic_order": "none"}, "notes_on_the_results": {"notes": ["Aligned by the mean electrostatic potential, HSE06's valence-band top lies 0.40 eV below r²SCAN+rVV10's, and its conduction-band bottom 0.44 eV above r²SCAN+rVV10's, whose gap is 2.64 eV with the supercell's settings. Unless it is said below, a deep level stays put while those edges move, so its depth changes by that edge's shift.", "At a charge of +1, one H atom nearby moves 2.2 Å away from the site, and then has 1 N at 1.03 Å, while one other H atom moves 1.1 Å towards the site, and 4 atoms have between them formed 1 H–N bond of 1.03 Å and 1 C–H bond of 1.08 Å. At a charge of 0, with one unpaired electron and 50% of the atoms' spin on three C, one H atom nearby moves 2.0 Å away from the site, and then has 1 N at 1.03 Å, while one other H atom moves 1.1 Å towards the site, and 4 atoms have between them formed 1 H–N bond of 1.03 Å and 1 C–H bond of 1.08 Å. At a charge of −1, one H atom nearby moves 2.0 Å away from the site, and then has 1 N at 1.03 Å, while one other H atom moves 1.1 Å towards the site, and 4 atoms have between them formed 1 H–N bond of 1.03 Å and 1 C–H bond of 1.08 Å.", "By these energies the crystal can't form from Cl₂, H₂, N₂ and O₂ at 1000 K and 1 bar (−1.20 eV for Cl, −0.71 eV for H, −1.03 eV for N and −1.10 eV for O), so, of the growths that its competing phases allow, the one that needs the least of those gases is taken, whether or not it is the best. These energies put the crystal 246 meV per atom above its competing phases of other formulas, so it is taken as level with them, which narrows the chemical potentials' range or fixes them.", "At a charge of 0 the defect can capture a hole from the valence-band top, which frees 1.98 eV. Its luminescence isn't settled, since its level (+1/0) turns on whether one of its orbitals moves with a band edge, which is in doubt, so these numbers are only for information. The atoms then move, by 3.4 amu^½ Å in mass-weighted distance, and give 0.36 eV to phonons, so the emission peaks at 1.63 eV. Of that relaxation, 0.06 eV is the correction for the cell's size, mostly for the ions' polarisation beyond it. The motion and its forces are only those within the cell. By the forces that set off that motion, the phonons' mean energy is 137 meV, and so the Huang–Rhys factor is 2.6. That makes the band 0.52 eV wide at half its height in the cold, and 0.52 eV at 300 K. The two states' parabolas cross 1.9 eV up, which is the classical barrier to capture without light. Any error in HSE06's gap passes into these energies.", "These numbers aren't settled, and are only for information. With the Fermi level at the valence-band top, the formation energy came out at 2.14 eV at a charge of 0. Counted from the valence-band top, the runs put the level (+1/0) at 1.98 eV and the level (0/−1) at 2.34 eV.", "No growth is in equilibrium with so unstable a crystal. Its own atoms' chemical potentials are on average 0.25 eV higher than those that are used, and one element's may be many times that, which would shift the formation energies, but not the levels.", "The energy at a charge of 0 and the levels beside it aren't settled, since they turn on whether one of its orbitals shifts with a band edge from r²SCAN to HSE06. Only the nearest neighbours are listed, so longer bonds may be left out. HSE06 often makes so wide a gap too narrow, by a few tenths of an eV or, in the widest, by over 2 eV, so levels may lie further from one edge or both than is given, and one just inside the true gap may be missed. The edges' error also passes into the formation energies of charged states, and of those with a shallow or localised carrier.", "The remaining notes are on the crystal's structure and ground state.", "The crystal's relaxation moved far from the starting structure.", "Its volume ends 8% smaller than in the measured structure from which it began. The calculation leaves out thermal and zero-point expansion."]}, "run_times": {"this_property": ["Our DFT code, r²SCAN single point, 2 runs (80 atoms): 20 s (60 k-points) and 29 s (12 k-points) on 16 vCPUs.", "Our DFT code, r²SCAN single point with band energies, 3 runs (80 atoms): from 35 s (12 k-points, bands at 81 k-points) to 62 s (12 k-points, bands at 70 k-points) on 16 vCPUs, summing to 2.5 min.", "Our DFT code, HSE06 single point with band energies (80 atoms, 12 k-points, bands at 4 k-points): 6.3 min on 32 vCPUs (Intel Xeon).", "Our DFT code, r²SCAN DFPT Γ-point phonons, permittivity and Born charges with their ground state (80 atoms, 36 k-points, further k-points of its own for the field's response): 36 min on 16 vCPUs (Intel Xeon).", "pydefect, finite-size charge corrections, 20 runs: 2 to 3 s each on 4 vCPUs (AMD EPYC), summing to 42 s.", "Its runs, timed or not, include those on the perfect crystal, and any on an element, but not those behind its hull of competing phases."]}}